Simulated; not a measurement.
{"formula": "CaFeIrSi2", "space_group": "I-4m2", "property": "vacancy", "of": {"defect": "Ca vacancy", "charge": 0}, "method": {"name": "r²SCAN supercell, relaxed in a fixed cell", "program": "dft", "known_error": "In 25 pure metals the vacancy's energy was 0.3 eV from the measured one on average and up to 1.1 eV off; no alloy or metallic compound was checked, and of magnetic compounds only two oxides, whose O vacancies were 0.3 and 0.9 eV too high."}, "notes": ["It is in an antiferromagnetic supercell of 60 atoms that repeats every 9.9 Å.", "In the compound the chemical potential of Ca is at most its element's, and wherever it is lower, the vacancy costs less by as much.", "The values leave out spin–orbit coupling.", "The remaining notes are on the crystal's structure and ground state.", "r²SCAN puts the magnetic metals Cr, Fe and Co too low in energy beside many of their compounds, so one that has been made can seem unstable, most of all where that element is among its competing phases.", "r²SCAN can give a metal moments that are too large, or that the real one lacks, and can choose the wrong order."], "caution": "The crystal's structure or ground state is in some doubt; see the notes after the results.", "values": {"formation_energy_with_its_atom_put_in_its_element_eV": 3.51, "the_same_with_no_atom_moved_eV": 3.59, "element_as": "fcc Ca (space group Fm-3m)", "change_of_net_moment_muB": 0.1}, "structure": {"cell": {"a": 4.008, "c": 10.112}, "sites": [["Ca", "2a", 0, 0, 0], ["Fe", "2c", 0, 0.5, 0.25], ["Ir", "2d", 0, 0.5, 0.75], ["Si", "4e", 0, 0, 0.375]], "relaxed_in": "r²SCAN", "starting_structure": "a calculated one, made by putting other elements into a structure from the Materials Project or the Crystallography Open Database and relaxing it with the learned potential PET-OMat"}, "ground_state": {"method": "r²SCAN", "program": "dft", "energy_above_hull_meV_per_atom": 23, "magnetic_order": "antiferromagnetic"}, "notes_on_the_results": {"notes": ["Relaxing moves the nearest atoms: 8 Si by 0.04 Å inwards; 4 Fe by 0.01 Å inwards; 4 Ir by 0.01 Å outwards on average.", "A learned potential (PET-OMat) gave DFT its first guess, and found no other low minimum by pushing the atoms around this vacancy.", "The remaining notes are on the crystal's structure and ground state.", "In its magnetic order, a distortion strains the crystal by up to 0.6% and shifts atoms by up to 0.02 Å, which is averaged out in the structure that is given."]}, "run_times": {"this_property": ["The learned potential PET-OMat, relaxations of a supercell with a vacancy (59 atoms, 1 defect position): 36 s on 16 vCPUs (AMD EPYC).", "r²SCAN relaxation in a fixed cell, 2 runs (18 k-points, spin-polarised, 4 steps): 88 s (59 atoms) and 3.4 min (60 atoms) on 16 vCPUs.", "r²SCAN single point, 3 runs (spin-polarised): from 57 s (10 atoms, 864 k-points) to 9.5 min (59 atoms, 144 k-points) on 16 vCPUs, summing to 12 min.", "r²SCAN single point (10 atoms, 108 k-points, spin-polarised): 34 s on 4 vCPUs (Intel Xeon).", "Together these used 4.8 vCPU-hours.", "Its runs, timed or not, include those on the perfect crystal, but not any shared ones behind its element's energy."]}}